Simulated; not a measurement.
{"formula": "Ti5Fe4Au", "space_group": "P4/mmm", "property": "plasma frequency and Fermi velocity", "method": {"name": "r²SCAN", "program": "The DFT code and BoltzTraP2 26.3.1", "known_error": "In our tests on 28 metals, its plasma frequencies missed the measured ones by 13% in the median and were mostly too high, most of all in the magnets Fe and FeSn, at 1.7 and 2.6 times the measured."}, "notes": ["BoltzTraP2 interpolated the bands from 1265 irreducible k-points. The sums over the Fermi surface are at 300 K, without spin–orbit coupling. The plasma frequency is Drude's, unscreened. All electrons are taken to have one mean free path λ, which isn't calculated. Correlations that make electrons heavier are left out.", "These are the figures of the magnetic order that is given, and can change much with that order.", "The remaining notes are on the crystal's structure and ground state.", "r²SCAN puts the magnetic metals Cr, Fe and Co too low in energy beside many of their compounds, so one that has been made can seem unstable, most of all where that element is among its competing phases.", "r²SCAN can give a metal moments that are too large, or that the real one lacks, and can choose the wrong order."], "structure": {"cell": {"a": 3.013, "c": 15.631}, "sites": [["Ti", "1a", 0, 0, 0], ["Ti", "2g", 0, 0, 0.1902], ["Ti", "2g", 0, 0, 0.379], ["Fe", "2h", 0.5, 0.5, 0.0957], ["Fe", "2h", 0.5, 0.5, 0.289], ["Au", "1d", 0.5, 0.5, 0.5]], "relaxed_in": "r²SCAN", "starting_structure": "a calculated one from the Alexandria database"}, "values": {"plasma_frequency_eV": 3.73, "rms_fermi_velocity_1e5_m_per_s": 3.45, "resistivity_times_mean_free_path_1e-16_ohm_m2": 14.3, "lowest_plasma_frequency_eV": 0.94, "highest_plasma_frequency_eV": 4.52, "resistivity_times_mean_free_path_along_best_axis_1e-16_ohm_m2": 9.87, "resistivity_times_mean_free_path_along_worst_axis_1e-16_ohm_m2": 145}, "ground_state": {"method": "r²SCAN", "program": "dft", "energy_above_hull_meV_per_atom": 30, "magnetic_order": "antiferromagnetic"}, "notes_on_the_results": {"notes": ["The plasma frequency is 4.52 eV in the ab plane and 0.94 along c, with a root mean square of 3.73. On their own k-mesh, these sums have 0.63 states per eV and atom at the Fermi level.", "The resistivity times λ is 9.87 × 10⁻¹⁶ Ω m² in the ab plane and 145 along c, with a harmonic mean of 14.3."]}, "run_times": {"this_property": ["r²SCAN single point with band energies, 13 runs (20 atoms, 338 k-points, spin-polarised): from 36 s (bands at 42 k-points) to 2.3 min (bands at 320 k-points) on 16 vCPUs (AMD EPYC), summing to 21 min.", "BoltzTraP2, band interpolation and Boltzmann transport, 5 runs (20 atoms, 38 bands): from 6 s (42 irreducible k-points) to 26 s (1,265 irreducible k-points) on 4 vCPUs (AMD EPYC), summing to 59 s.", "Together these used 5.5 vCPU-hours."]}}